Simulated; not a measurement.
{"formula": "C12H20N2O", "space_group": "P2_1", "property": "Bader charges", "method": {"name": "r²SCAN+rVV10, with Bader's analysis of the density", "program": "our DFT code", "known_error": "In our tests on over 100 crystals, our DFT code's and VASP's mean charges of an element differed by 0.01 e in the median, and by about 0.3 e at most, in perchlorates, where our DFT code's match a calculation with all the electrons."}, "notes": ["Sites are numbered by element in the order of the structure's list, and are given only where an element's atoms differ by 0.05 e or more.", "A Bader charge is not an oxidation state: in a salt it's usually smaller, and in an alloy it also counts how the atoms share the space.", "Our own script averages the atoms' charges, and gives any maximum of the density on a bond between two like atoms of a non-metal or metalloid to those atoms.", "The remaining notes are on the crystal's structure and ground state.", "In a crystal of molecules, the gap in r²SCAN+rVV10 was typically 35 to 45% narrower than by G₀W₀ in our tests."], "values": {"mean_charges_e": {"C": 0.15, "H": 0.09, "O": -1.2, "N": -1.19}, "charges_of_unlike_sites_e": {"C1": -0.05, "C2": -0.05, "C3": -0.07, "C4": -0.06, "C5": 0.44, "C6": -0.05, "C7": 0.39, "C8": -0.05, "C9": 0.54, "C10": 0.34, "C11": -0.04, "C12": 0.38, "H1": 0.05, "H2": 0.05, "H3": 0.04, "H4": 0.04, "H5": 0.02, "H6": 0.03, "H7": 0.02, "H8": 0.46, "H9": 0.03, "H10": 0.04, "H11": 0.01, "H12": 0.02, "H13": -0.01, "H14": 0.05, "H15": 0.0, "H16": 0.37, "H17": -0.01, "H18": 0.01, "H19": 0.0, "H20": 0.61, "N1": -1.29, "N2": -1.09}, "mean_basin_volumes_Å3": {"C": 9.5, "H": 6.1, "O": 14.7, "N": 12.5}}, "structure": {"cell": {"a": 8.385, "b": 6.308, "c": 10.903, "beta": 104.92}, "sites": [["C", "2a", 0.0069, 0, 0.3314], ["C", "2a", 0.0392, 0.2202, 0.8726], ["C", "2a", 0.0638, 0.6643, 0.244], ["C", "2a", 0.0936, 0.5546, 0.7868], ["C", "2a", 0.0906, 0.8045, 0.3482], ["C", "2a", 0.1178, 0.4168, 0.8895], ["C", "2a", 0.2411, 0.8795, 0.5713], ["C", "2a", 0.3434, 0.1622, 0.1971], ["C", "2a", 0.361, 0.0609, 0.5659], ["C", "2a", 0.4004, 0.1735, 0.6934], ["C", "2a", 0.3926, 0.8616, 0.0611], ["C", "2a", 0.4568, 0.9791, 0.1867], ["H", "2a", 0.0232, 0.1105, 0.4096], ["H", "2a", 0.0572, 0.1099, 0.9514], ["H", "2a", 0.125, 0.5109, 0.2566], ["H", "2a", 0.1521, 0.7094, 0.7992], ["H", "2a", 0.1296, 0.9452, 0.592], ["H", "2a", 0.1959, 0.4622, 0.9809], ["H", "2a", 0.217, 0.1061, 0.1856], ["H", "2a", 0.2821, 0.6338, 0.4556], ["H", "2a", 0.3006, 0.7777, 0.6511], ["H", "2a", 0.2875, 0.2468, 0.7061], ["H", "2a", 0.2726, 0.7904, 0.0582], ["H", "2a", 0.3042, 0.1735, 0.4904], ["H", "2a", 0.3422, 0.2779, 0.1223], ["H", "2a", 0.3844, 0.2417, 0.2887], ["H", "2a", 0.3745, 0.9708, -0.0192], ["H", "2a", 0.3646, 0.7686, 0.2911], ["H", "2a", 0.4397, 0.0537, 0.7685], ["H", "2a", 0.4196, 0.5405, 0.8089], ["H", "2a", 0.4767, 0.737, 0.0475], ["H", "2a", 0.4919, 0.9416, 0.453], ["O", "2a", 0.4897, 0.4827, 0.4557], ["N", "2a", 0.196, 0.7443, 0.4611], ["N", "2a", 0.4756, 0.8398, 0.2983]], "relaxed_in": "r²SCAN+rVV10", "starting_structure": "a measured one from the Crystallography Open Database"}, "ground_state": {"method": "r²SCAN+rVV10", "program": "our DFT code", "energy_above_hull_meV_per_atom": 117, "magnetic_order": "none"}, "notes_on_the_results": {"notes": ["The remaining notes are on the crystal's structure and ground state.", "Its volume ends 9% smaller than in the measured structure from which it began. The calculation leaves out thermal and zero-point expansion."]}, "run_times": {"this_property": ["Our DFT code, r²SCAN+rVV10 single point with Bader charges (70 atoms, 72 k-points): 47 s on 16 vCPUs (Intel Xeon)."]}}